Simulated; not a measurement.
{"formula": "Y3Mg3CuAuZn", "space_group": "P-6", "property": "plasma frequency and Fermi velocity", "method": {"name": "r²SCAN", "program": "The DFT code and BoltzTraP2 26.3.1", "known_error": "In our tests on 28 metals, its plasma frequencies missed the measured ones by 13% in the median and were mostly too high, most of all in the magnets Fe and FeSn, at 1.7 and 2.6 times the measured."}, "notes": ["BoltzTraP2 interpolated the bands from 312 irreducible k-points. The sums over the Fermi surface are at 300 K, without spin–orbit coupling. The plasma frequency is Drude's, unscreened. All electrons are taken to have one mean free path λ, which isn't calculated. Correlations that make electrons heavier are left out."], "structure": {"cell": {"a": 7.555, "c": 4.048}, "sites": [["Y", "3j", 0.0039, 0.4121, 0], ["Mg", "3k", 0.2406, 0.2388, 0.5], ["Cu", "1a", 0, 0, 0], ["Au", "1d", "1/3", "2/3", 0.5], ["Zn", "1f", "2/3", "1/3", 0.5]], "relaxed_in": "r²SCAN", "starting_structure": "a calculated one from the Open Quantum Materials Database"}, "values": {"plasma_frequency_eV": 3.77, "rms_fermi_velocity_1e5_m_per_s": 3.8, "resistivity_times_mean_free_path_1e-16_ohm_m2": 14.6, "lowest_plasma_frequency_eV": 3.14, "highest_plasma_frequency_eV": 4.79, "resistivity_times_mean_free_path_along_best_axis_1e-16_ohm_m2": 8.81, "resistivity_times_mean_free_path_along_worst_axis_1e-16_ohm_m2": 21.9}, "ground_state": {"method": "r²SCAN", "program": "dft", "energy_above_hull_meV_per_atom": 2, "magnetic_order": "none"}, "notes_on_the_results": {"notes": ["The plasma frequency is 3.14 eV in the ab plane and 4.79 along c, with a root mean square of 3.77. On their own k-mesh, these sums have 0.84 states per eV and atom at the Fermi level.", "The resistivity times λ is 21.9 × 10⁻¹⁶ Ω m² in the ab plane and 8.81 along c, with a harmonic mean of 14.6."]}, "run_times": {"this_property": ["r²SCAN single point with band energies (9 atoms, 270 k-points, bands at 56 k-points): 33 s on 4 vCPUs (AMD EPYC).", "r²SCAN single point with band energies, 4 runs (9 atoms, 270 k-points): from 14 s (bands at 126 k-points) to 21 s (bands at 312 k-points) on 16 vCPUs (AMD EPYC), summing to 74 s.", "BoltzTraP2, band interpolation and Boltzmann transport, 3 runs (9 atoms, 6 bands): from 7 s (126 irreducible k-points) to 8 s (56 irreducible k-points) on 4 vCPUs (AMD EPYC), summing to 22 s.", "Together these used 23 vCPU-minutes."]}}